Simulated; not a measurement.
{"formula": "NiCo4VS8", "space_group": "R3m", "property": "electronic permittivity and Born charges", "method": {"name": "HSE06 perturbation theory, with the ions held, on the structure from r²SCAN, in its magnetic order and averaged over that order's domains", "program": "dft", "known_error": "In our tests of HSE06 on 15 magnetic insulators, beside four in which it gave no value or didn't finish, the electronic permittivity was typically 6% from the measured one, and no crystal's mean error was much over 10%, except in two compounds of Eu, whose values were 20 and 51% too high."}, "notes": ["The structure's stability wasn't tested in HSE06.", "The remaining notes are on the crystal's structure and ground state.", "r²SCAN's large moments can open a gap in a chalcogenide or pnictide of Fe, Co or Ni that is really a metal, as FeSe is, though a real gap may also be over twice as wide.", "r²SCAN can choose the wrong magnetic order, or give one to a crystal that really has none."], "caution": "Some of these results are doubtful; see the notes after them.", "structure": {"cell": {"a": 6.792, "c": 15.789}, "sites": [["Ni", "3a", 0, 0, 0], ["Co", "3a", 0, 0, 0.2437], ["Co", "9b", 0.1697, 0.8303, 0.4551], ["V", "3a", 0, 0, 0.6521], ["S", "3a", 0, 0, 0.3834], ["S", "3a", 0, 0, 0.864], ["S", "9b", 0.1661, 0.8339, 0.7149], ["S", "9b", 0.1839, 0.8161, 0.2041]], "relaxed_in": "r²SCAN", "starting_structure": "a calculated one from the Alexandria database"}, "values": {"electronic_permittivity": null, "refractive_index": null, "principal_refractive_indices": null, "birefringence": null, "reflectance_below_the_gap": null, "electronic_polarisability_Å3_per_formula_unit": null, "electronic_permittivity_tensor": null, "born_charges_e": null}, "ground_state": {"method": "r²SCAN", "program": "dft", "energy_above_hull_meV_per_atom": 29, "magnetic_order": "antiferromagnetic", "kind_of_order_is_decided_in_this_method": false}, "notes_on_the_results": {"notes": ["The numbers that follow are only as calculated, and are too unsure to count as results. The response to a field didn't converge with the k-points of our usual mesh, and a run on a finer one gave no result.", "Electronic permittivity ε∞, with the ions held: 66.49 in the plane of a and b and 14.61 along c, with a mean of 49.20. Well below the gap and above the vibrations, the mean gives a refractive index of 7.014, and the birefringence is 4.332, with the lower index for a field along c.", "Born charges in e, as means over directions, with their range over an element's sites: Ni −16.51, Co −3.57 to +1.97, V −9.85, S −1.37 to +11.09.", "Where the gap without exact exchange is narrow or closed, as it is here, HSE06's electronic permittivity can be far off.", "The remaining notes are on the crystal's structure and ground state.", "The magnetic order is undecided, since the states that were compared may fill their orbitals differently."]}, "run_times": {"this_property": ["HSE06 single point (28 atoms, 24 k-points, spin-polarised): 6.3 min on 16 vCPUs (Intel Xeon).", "HSE06 DFPT permittivity and Born charges with their ground state (28 atoms, 24 k-points, spin-polarised): 6.1 h on 32 vCPUs (Intel Xeon).", "PBEsol+U single point, 4 runs (28 atoms, 24 k-points, spin-polarised): 51 s to 1.9 min each on 4 vCPUs (Intel Xeon), summing to 5.4 min.", "PBEsol+U single point (28 atoms, 96 k-points, spin-polarised): 57 s on 16 vCPUs (Intel Xeon).", "PBEsol+U search for the lowest filling of the orbitals (28 atoms, 8 k-points, spin-polarised, light settings): 91 s on 4 vCPUs (Intel Xeon).", "PBEsol+U single point with band energies, 2 runs (28 atoms, 96 k-points, spin-polarised): 86 s (bands at 41 k-points) and 2.8 min (bands at 121 k-points) on 16 vCPUs (Intel Xeon).", "HSE06 DFPT permittivity and Born charges with their ground state, out of memory (28 atoms, 90 k-points, spin-polarised): 11 h on 32 vCPUs (Intel Xeon).", "Together these used 537 vCPU-hours."]}}